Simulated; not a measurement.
{"formula": "Na3CrSiO4(CO3)", "space_group": "P2_1/m", "property": "relaxed structure and formation energy", "method": {"name": "r²SCAN+U (U = 1 eV on Cr)", "program": "dft", "known_error": "On oxides and halides with a U in our tests, it missed measured formation enthalpies by 0.03 eV per atom and volumes by 1% on average. Its competing phases and elements may have used any of our builds. Put on one zero, their energies agreed within 0.13 meV per atom in nine of ten, but about one magnetic run in fifty ended in another state."}, "notes": ["A learned potential took the relaxation's first steps, and DFT finished it. No distortion of lower symmetry was looked for, except any that an order of spins or orbitals brings, so the crystal may be unstable against one.", "The hull is built from a list of measured and predicted phases of these elements, in the same method. Most of those were relaxed by a learned potential and then loosely by DFT, which in a few left the potential's cell as it was.", "The energies of the metals with a U, and of O₂, F₂ and Cl₂, each have a shift that is fitted to measured formation enthalpies.", "A label such as Na1 counts that element's sites, in the structure's order.", "Our list of phases has no other structure of this formula, so none was compared.", "The relaxed crystal is itself among the listed phases, one from the Materials Project.", "Its gap is called direct or indirect in the zone of the magnetic cell, which is twice as large as the crystal's primitive cell and folds its bands.", "In our tests on oxides, the gap in r²SCAN with a U missed measured ones by 0.5 eV on average, and was about as often too wide as too narrow.", "r²SCAN+U can choose the wrong magnetic order, or give one to a crystal that really has none."], "structure": {"cell": {"a": 5.162, "b": 6.544, "c": 8.801, "beta": 91.79}, "sites": [["Na", "2e", 0.2227, 0.25, 0.0886], ["Na", "4f", 0.2614, 0.5156, 0.7213], ["Cr", "2e", 0.7853, 0.25, 0.6602], ["Si", "2e", 0.2827, 0.25, 0.4214], ["C", "2e", 0.7132, 0.25, 0.9391], ["O", "2e", 0.1244, 0.25, 0.5771], ["O", "2e", 0.5181, 0.25, 0.8428], ["O", "2e", 0.5937, 0.25, 0.466], ["O", "2e", 0.6843, 0.25, 0.0817], ["O", "2e", 0.9408, 0.25, 0.8813], ["O", "4f", 0.2161, 0.0525, 0.3133]], "relaxed_in": "r²SCAN+U (U = 1 eV on Cr)", "before_relaxation": {"source": "a calculated one from the Materials Project", "space_group": "P2_1/m", "cell": {"a": 5.268, "b": 6.647, "c": 8.918, "beta": 92.19}, "sites": [["Na", "2e", 0.2261, 0.25, 0.0895], ["Na", "4f", 0.2611, 0.5169, 0.7202], ["Cr", "2e", 0.7862, 0.25, 0.6596], ["Si", "2e", 0.2816, 0.25, 0.422], ["C", "2e", 0.7151, 0.25, 0.9389], ["O", "2e", 0.1262, 0.25, 0.5772], ["O", "2e", 0.5231, 0.25, 0.8409], ["O", "2e", 0.5904, 0.25, 0.4654], ["O", "2e", 0.684, 0.25, 0.0805], ["O", "2e", 0.9413, 0.25, 0.883], ["O", "4f", 0.2137, 0.0535, 0.3141]]}}, "values": {"formation_energy_eV_per_atom": -2.322, "energy_above_hull_meV_per_atom": 16, "band_gap_eV": 3.4, "gap_is_direct": false, "least_direct_gap_eV": 3.42, "density_g_per_cm3": 3.05, "volume_Å3_per_atom": 11.43, "magnetic_order": "antiferromagnetic", "kind_of_order_is_decided_in_this_method": true, "net_moment_μB_per_formula_unit": 0.0, "dimensions_of_bonding": 3, "is_polar": false, "nearest_neighbours_Å": {"C–O": 1.27, "Si–O": 1.62, "Cr–O": 1.92, "Na–O": 2.25}, "neighbours": {"Na1": "6 O (4 at 2.30 to 2.39 and 2 at 2.69 to 2.78 Å)", "Na2": "7 O at 2.25 to 2.81 Å [1 more O at 3.35 Å]", "Cr": "6 O at 1.92 to 2.15 Å [CrO₆ octahedron, uneven bonds, angles 63 to 110°]", "Si": "4 O (1 at 1.62, 2 at 1.63 and 1 at 1.64 Å) [SiO₄ tetrahedron, angles 104 to 113°]", "C": "3 O (1 at 1.27, 1 at 1.29 and 1 at 1.30 Å)", "O1 and O3": "1 Si at 1.62 to 1.64 Å, 1 Cr at 1.92 to 1.95 Å (Si–O–Cr 133 to 145°) and 2 Na at 2.25 to 2.39 Å", "O2": "1 C at 1.30 Å, 1 Cr at 2.15 Å (C–O–Cr 89°) and 3 Na (2 at 2.41 and 1 at 2.69 Å)", "O4": "1 C at 1.27 Å and 4 Na (2 at 2.33, 1 at 2.39 and 1 at 2.78 Å)", "O5": "1 C at 1.29 Å, 1 Cr at 2.08 Å and 3 Na (1 at 2.30 and 2 at 2.81 Å)", "O6": "1 Si at 1.63 Å, 1 Cr at 1.99 Å (Si–O–Cr 136°) and 3 Na (1 at 2.36, 1 at 2.49 and 1 at 2.73 Å)"}, "shortest_distances_of_other_pairs_Å": {"Na–C": 2.89, "Na–Si": 2.94, "Na–Cr": 3.04, "Na–Na": 3.07, "Cr–Si": 3.29}, "lowest_mixture_of_other_formulas": [{"formula": "Na2CO3", "space_group": "C2/m", "share_of_atoms": 0.462, "formation_energy_eV_per_atom": -1.949, "structure_is_from": "the Materials Project"}, {"formula": "NaCrSi2O6", "space_group": "C2/c", "share_of_atoms": 0.385, "formation_energy_eV_per_atom": -2.832, "structure_is_from": "the Materials Project"}, {"formula": "NaCrO2", "space_group": "R-3m", "share_of_atoms": 0.154, "formation_energy_eV_per_atom": -2.273, "structure_is_from": "the Materials Project"}], "energy_above_that_mixture_meV_per_atom": 16}, "notes_on_the_results": {"notes": ["Through its 6 O, Na1 shares edges with 6 Na, 1 Si and 2 C, and corners with 2 Na (Na–O–Na 177°) and 4 Cr. Through its 7 O, Na2 shares faces with 1 Na and 1 Cr, edges with 4 Na, 1 Cr and 1 Si, and corners with 2 Na, 1 Cr, 2 Si and 3 C. Through its 6 O, Cr shares faces with 2 Na, edges with 2 Na and 1 C, and corners with 6 Na and 4 Si. Through its 4 O, Si shares edges with 3 Na, and corners with 4 Na and 4 Cr. Through its 3 O, C shares edges with 2 Na and 1 Cr, and corners with 6 Na.", "The formation energy is relative to bcc Na, Cr's fitted energy, diamond Si, graphite and O₂'s fitted energy.", "Occupations of the d shells' natural orbitals, out of 1 for each spin, with U = 1 eV on Cr: Cr, majority 0.98 × 3, 0.29, 0.28 and minority 0.23, 0.22, 0.10, 0.09, 0.08."]}, "run_times": {"relaxation_and_ground_state": ["The learned potential PET-OMat, first guess at the structure, which DFT may not use (26 atoms): 10 s on 4 vCPUs (Intel Xeon).", "r²SCAN+U single point, 12 runs (spin-polarised): from 5 s (52 atoms, 12 k-points, light settings) to 60 s (52 atoms, 72 k-points) on 16 vCPUs, summing to 3.5 min.", "r²SCAN+U single point, 5 runs (26 atoms, 24 k-points, light settings): from 17 s to 34 s (spin-polarised) on 4 vCPUs (Intel Xeon), summing to 2.1 min.", "r²SCAN+U relaxation (26 atoms, 36 k-points, spin-polarised, 6 steps): 24 s on 16 vCPUs (Intel Xeon).", "r²SCAN+U single point with band energies, 2 runs (52 atoms, 72 k-points, spin-polarised): 56 s (bands at 17 k-points) and 87 s (bands at 81 k-points) on 16 vCPUs.", "Together these used 1.8 vCPU-hours."]}}